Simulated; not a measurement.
{"material": "amorphous SiO₂/largely crystalline HfO₂ with an oxide layer of 75% Ba and 25% Nb", "family": "dipole layers between amorphous silica and largely crystalline hafnia", "design": {"dopant": "Nb", "codopant": "Ba", "share": 75}, "added_cations_1e14_per_cm2": {"Ba": 5.44, "Nb": 1.81}, "method": "Learned potentials made this structure. NEP89 quenched the two films, and PET-MAD relaxed them, and then, with every mass set to 25 u, melted the middle of the stack at 5000 K, held it at 3200 K for 4.5 ps, cooled it to 1400 K in 9 ps and then to 100 K, and relaxed it. r²SCAN at 500 eV (PAW, Γ point, dipole correction) then relaxed it for up to 12 steps, towards 0.12 eV/Å. Atoms tagged 0 stayed where the potentials put them, and those tagged 2 moved as one body. The undoped stacks' and crystalline oxides' values were calculated beforehand in the DFT code, with the same PAW files. A threshold shift is the vacuum step of a blank, which is the same stack with a layer of HfO₂, less this stack's.", "check_against_measurements": "This method missed its check: for six elements, differences between mean shifts were 0.32 V off, where 0.25 was allowed and predicting no change gives 0.44. That supports a large change's direction, and not its size. The other quantities are unchecked. No measured shift was compared for Ba. No measured shift was compared for Nb.", "limits": "There is no silicon channel, gate metal or fixed charge, and the layer was put at the interface by hand. The potentials have no explicit long-range electrostatics. PET-MAD's energies favour large dipoles more than r²SCAN's do, so it probably exaggerates differences between layers. The slab's free faces can set its gap. The melt's height is fixed by an assumed volume for each oxide, which the added thickness mostly repeats.", "note": "This is one small glass. Its step scatters from glass to glass by 0.6 to 1.2 V, depending on the layer, so only the mean of many is a prediction. A state's shares are as the DFT code divides it among the atoms, and another division would give other shares.", "zero_of_the_shifts": "The blank only adds HfO₂ to HfO₂, which should shift nothing, yet its vacuum step lies 0.26 ± 0.05 V from that of the stack with no layer, for an unknown cause. So the zero of these shifts is unsure by about that much, and those from the blank were mostly more negative than the measured ones.", "threshold_shift_of_all_cells_V": {"mean": -1.18, "standard_error": 0.075, "cells": 127, "mean_from_the_stack_with_no_layer": -0.92}, "r2SCAN": {"vacuum_step_hafnia_less_silica_eV": -0.99, "slab_gap_eV": 4.01, "highest_filled_state_shares": {"Si": 0.05, "O": 0.94, "Hf": 0.0, "Ba": 0.0, "Nb": 0.0}, "lowest_empty_state_shares": {"Si": 0.0, "O": 0.36, "Hf": 0.08, "Ba": 0.02, "Nb": 0.53}, "threshold_shift_V": -0.942, "largest_force_left_eV_per_angstrom": 0.094, "dopants": {"Ba": {"effective_coordination_number": 5.66, "oxygen_bond_angstrom": 2.725, "share_of_its_oxygens_on_Si": 0.45, "share_of_its_oxygens_on_Hf": 0.45}, "Nb": {"effective_coordination_number": 4.18, "oxygen_bond_angstrom": 1.912, "share_of_its_oxygens_on_Si": 0.1, "share_of_its_oxygens_on_Hf": 0.6}}, "Si_O_Si_bridges": 46, "oxygens_on_one_Si": 5, "O_O_bonds": 0}, "structure_from_the_learned_potentials": {"cell_angstrom": [10.5, 10.5, 30.0], "elements": "Si O O O O Si Si O O O Si O Si O O Si Si O Si Si O O O O O O O Si O O Si O O O O O O O Si O Si Si O O Si O Si O O O O Si O O O O Si O O O Si O O Si O O Si O O Si Si Si O Hf Hf O O O O O O O O Hf O Hf O O O O O Hf O Hf O Hf O O O O O Hf Hf O O Hf Hf O O O O O Hf Hf O O O O Hf Hf O O O O Hf Hf O O O O Hf Hf O O Hf Hf O Hf Hf O O O Hf O Ba O Nb O Ba Nb Ba Ba Ba O Ba O O O O O O O O", "tags": "0000010110110111001010101011001011000011011001010110110111100001101001002212221211111122212121211221211122121112221111221221121112222221122122111111111111111111111", "positions_angstrom": [[2.89, 8.423, 5.912], [7.888, 6.806, 6.26], [8.286, 2.009, 7.238], [9.665, 8.575, 5.764], [4.387, 8.602, 5.336], [9.216, 1.595, 14.126], [6.776, 9.222, 8.793], [4.203, 3.634, 9.732], [8.647, 6.453, 13.583], [8.072, 8.752, 7.929], [0.05, 9.831, 12.357], [2.274, 4.112, 11.254], [1.938, 3.24, 6.978], [7.177, 0.146, 9.428], [6.739, 7.766, 12.496], [9.156, 5.507, 10.085], [1.843, 8.073, 8.453], [3.144, 2.26, 6.499], [8.353, 7.396, 12.343], [1.388, 6.0, 6.453], [5.726, 1.968, 10.717], [4.971, 0.527, 5.746], [1.395, 9.523, 13.154], [1.742, 9.541, 5.554], [8.473, 4.142, 10.792], [8.966, 5.626, 8.448], [8.413, 6.717, 10.84], [8.981, 2.813, 11.582], [0.643, 9.047, 7.911], [0.4, 2.81, 6.674], [0.589, 1.284, 10.171], [2.182, 4.626, 6.216], [3.98, 8.866, 11.932], [8.831, 2.96, 13.214], [7.006, 9.18, 5.501], [5.868, 2.868, 6.191], [1.496, 6.551, 7.985], [10.315, 5.756, 6.156], [3.212, 7.537, 11.238], [6.207, 8.297, 9.939], [8.16, 8.385, 6.335], [6.779, 0.718, 10.872], [8.1, 1.504, 11.3], [10.125, 0.452, 6.284], [8.85, 5.644, 6.824], [2.218, 1.667, 10.26], [0.329, 9.528, 6.374], [2.333, 8.109, 9.979], [4.987, 1.571, 8.25], [10.476, 2.481, 11.087], [2.142, 6.621, 12.039], [9.874, 1.693, 7.256], [0.382, 10.342, 10.835], [6.065, 10.104, 11.783], [2.157, 7.042, 5.476], [4.672, 6.833, 11.144], [5.598, 8.349, 11.458], [0.219, 5.505, 10.522], [9.491, 8.58, 12.302], [5.635, 9.435, 7.666], [4.702, 1.822, 6.657], [6.578, 3.609, 8.552], [3.113, 8.473, 7.528], [1.223, 5.231, 11.805], [9.718, 0.496, 13.077], [1.97, 3.516, 8.563], [2.66, 3.25, 9.972], [10.328, 1.296, 8.74], [8.047, 4.34, 6.36], [5.437, 2.718, 9.303], [7.188, 3.207, 7.082], [5.518, 9.542, 6.053], [3.36, 2.248, 22.836], [10.359, 0.778, 24.229], [1.352, 7.652, 18.572], [6.855, 2.248, 22.841], [5.104, 4.735, 24.606], [5.11, 7.176, 24.657], [5.1, 6.192, 20.43], [5.111, 9.985, 24.602], [1.576, 0.928, 20.724], [2.87, 6.248, 18.126], [8.615, 8.784, 21.039], [3.155, 10.067, 20.471], [7.92, 0.973, 14.871], [10.354, 5.041, 20.466], [10.356, 4.776, 22.649], [10.354, 7.499, 22.844], [10.364, 10.027, 22.645], [3.525, 1.284, 19.293], [1.612, 9.982, 24.6], [6.637, 4.713, 17.27], [3.356, 4.776, 22.65], [3.34, 5.255, 20.596], [10.357, 2.25, 22.843], [6.804, 5.114, 20.604], [1.542, 8.893, 21.038], [3.357, 7.497, 22.846], [8.605, 4.735, 24.605], [8.55, 6.162, 20.8], [6.861, 7.495, 22.838], [1.593, 2.449, 19.25], [8.63, 7.557, 19.332], [2.008, 3.226, 17.315], [1.611, 1.924, 24.652], [3.36, 0.778, 24.227], [5.063, 2.546, 19.248], [8.603, 7.18, 24.664], [6.475, 1.249, 19.657], [5.08, 9.305, 20.841], [8.605, 3.615, 21.004], [3.363, 10.022, 22.646], [6.858, 6.029, 24.233], [8.606, 3.365, 23.131], [5.172, 3.599, 21.028], [5.35, 2.96, 17.237], [7.95, 1.911, 17.415], [1.59, 3.664, 20.919], [6.856, 0.78, 24.232], [8.607, 8.615, 23.129], [8.695, 0.814, 20.673], [1.605, 4.732, 24.605], [8.611, 9.988, 24.597], [10.262, 3.635, 19.008], [8.606, 2.308, 19.302], [1.606, 8.613, 23.129], [7.741, 4.433, 15.768], [3.524, 3.972, 19.087], [10.171, 6.333, 18.786], [5.105, 1.928, 24.659], [5.106, 3.368, 23.131], [5.11, 8.613, 23.13], [1.601, 7.174, 24.658], [6.858, 10.025, 22.648], [10.352, 6.028, 24.234], [6.979, 10.052, 20.514], [1.608, 6.211, 20.458], [1.608, 3.366, 23.129], [3.354, 6.027, 24.236], [10.207, 8.934, 19.004], [8.605, 1.928, 24.658], [6.858, 4.773, 22.65], [10.434, 10.254, 20.537], [0.899, 8.057, 16.749], [3.656, 0.682, 12.976], [2.895, 8.988, 18.824], [3.209, 4.757, 17.029], [5.617, 0.023, 16.385], [5.084, 8.118, 17.837], [6.392, 1.576, 15.992], [10.376, 4.193, 15.887], [9.781, 10.338, 16.762], [0.797, 7.251, 14.352], [4.994, 5.526, 16.506], [6.634, 4.825, 13.558], [10.368, 1.854, 15.186], [7.185, 6.295, 18.462], [10.457, 1.176, 18.843], [7.305, 9.035, 18.806], [2.282, 5.318, 15.616], [5.477, 2.259, 14.531], [6.941, 3.781, 19.086], [0.574, 4.903, 13.188]]}, "structure_after_r2SCAN": {"cell_angstrom": [10.5, 10.5, 30.0], "elements": "Si O O O O Si Si O O O Si O Si O O Si Si O Si Si O O O O O O O Si O O Si O O O O O O O Si O Si Si O O Si O Si O O O O Si O O O O Si O O O Si O O Si O O Si O O Si Si Si O Hf Hf O O O O O O O O Hf O Hf O O O O O Hf O Hf O Hf O O O O O Hf Hf O O Hf Hf O O O O O Hf Hf O O O O Hf Hf O O O O Hf Hf O O O O Hf Hf O O Hf Hf O Hf Hf O O O Hf O Ba O Nb O Ba Nb Ba Ba Ba O Ba O O O O O O O O", "tags": "0000010110110111001010101011001011000011011001010110110111100001101001002212221211111122212121211221211122121112221111221221121112222221122122111111111111111111111", "positions_angstrom": [[2.89, 8.423, 5.912], [7.888, 6.806, 6.26], [8.286, 2.009, 7.238], [9.665, 8.575, 5.764], [4.387, 8.602, 5.336], [8.8, 1.701, 14.1], [6.776, 9.222, 8.793], [4.19, 3.632, 9.746], [8.597, 6.46, 13.565], [8.072, 8.752, 7.929], [-0.102, 9.974, 12.448], [2.262, 4.216, 11.221], [1.938, 3.24, 6.978], [7.175, 0.148, 9.415], [6.71, 7.819, 12.509], [9.14, 5.582, 10.077], [1.843, 8.073, 8.453], [3.144, 2.26, 6.499], [8.319, 7.438, 12.352], [1.388, 6.0, 6.453], [5.746, 1.996, 10.704], [4.971, 0.527, 5.746], [1.255, 9.732, 13.246], [1.742, 9.541, 5.554], [8.421, 4.23, 10.743], [8.966, 5.626, 8.448], [8.394, 6.797, 10.831], [8.916, 2.906, 11.535], [0.643, 9.047, 7.911], [0.4, 2.81, 6.674], [0.532, 1.358, 10.203], [2.182, 4.626, 6.216], [3.958, 8.921, 11.926], [8.637, 3.07, 13.141], [7.006, 9.18, 5.501], [5.868, 2.868, 6.191], [1.496, 6.551, 7.985], [10.315, 5.756, 6.156], [3.204, 7.578, 11.254], [6.174, 8.313, 9.94], [8.16, 8.385, 6.335], [6.787, 0.744, 10.852], [8.12, 1.548, 11.225], [10.125, 0.452, 6.284], [8.85, 5.644, 6.824], [2.157, 1.717, 10.302], [0.329, 9.528, 6.374], [2.337, 8.124, 9.976], [4.987, 1.571, 8.25], [10.426, 2.597, 11.073], [2.115, 6.687, 12.062], [9.874, 1.693, 7.256], [0.232, 10.465, 10.927], [6.08, 10.131, 11.768], [2.157, 7.042, 5.476], [4.661, 6.859, 11.2], [5.582, 8.427, 11.467], [0.203, 5.601, 10.49], [9.438, 8.64, 12.348], [5.635, 9.435, 7.666], [4.702, 1.822, 6.657], [6.578, 3.609, 8.552], [3.113, 8.473, 7.528], [1.186, 5.306, 11.783], [9.436, 0.517, 13.212], [1.97, 3.516, 8.563], [2.635, 3.279, 9.989], [10.328, 1.296, 8.74], [8.047, 4.34, 6.36], [5.427, 2.726, 9.297], [7.188, 3.207, 7.082], [5.518, 9.542, 6.053], [2.646, 2.515, 22.702], [9.645, 1.045, 24.095], [0.686, 7.831, 18.529], [6.141, 2.515, 22.707], [4.39, 5.002, 24.472], [4.396, 7.444, 24.523], [4.392, 6.391, 20.226], [4.397, 10.252, 24.468], [0.878, 1.17, 20.57], [2.189, 6.346, 18.179], [7.917, 9.035, 20.907], [2.466, 10.301, 20.34], [7.359, 1.21, 14.641], [9.636, 5.254, 20.352], [9.642, 5.043, 22.515], [9.64, 7.766, 22.71], [9.65, 10.294, 22.511], [2.88, 1.462, 19.165], [0.898, 10.249, 24.466], [5.995, 4.95, 17.109], [2.643, 5.044, 22.516], [2.592, 5.485, 20.442], [9.643, 2.518, 22.709], [6.102, 5.318, 20.462], [0.831, 9.146, 20.901], [2.643, 7.764, 22.712], [7.891, 5.002, 24.47], [7.828, 6.398, 20.696], [6.148, 7.762, 22.704], [0.889, 2.667, 19.111], [7.949, 7.774, 19.226], [1.372, 3.358, 17.179], [0.897, 2.191, 24.518], [2.646, 1.045, 24.093], [4.387, 2.759, 19.096], [7.889, 7.447, 24.53], [5.789, 1.453, 19.468], [4.387, 9.524, 20.714], [7.887, 3.85, 20.85], [2.649, 10.289, 22.512], [6.144, 6.296, 24.099], [7.892, 3.632, 22.997], [4.504, 3.813, 20.88], [4.596, 3.254, 17.059], [7.218, 2.15, 17.237], [0.876, 3.913, 20.79], [6.142, 1.047, 24.098], [7.893, 8.882, 22.995], [7.983, 1.06, 20.54], [0.891, 4.999, 24.471], [7.897, 10.255, 24.463], [9.579, 3.838, 18.884], [7.917, 2.525, 19.152], [0.893, 8.88, 22.994], [7.056, 4.603, 15.576], [2.767, 4.088, 19.024], [9.482, 6.534, 18.694], [4.391, 2.196, 24.525], [4.392, 3.634, 22.997], [4.396, 8.88, 22.996], [0.887, 7.441, 24.524], [6.144, 10.292, 22.514], [9.639, 6.295, 24.1], [6.281, 10.286, 20.379], [0.869, 6.463, 20.417], [0.894, 3.633, 22.995], [2.64, 6.294, 24.102], [9.537, 9.127, 18.893], [7.891, 2.195, 24.524], [6.144, 5.04, 22.516], [9.729, 10.496, 20.401], [0.286, 8.197, 16.68], [3.58, 0.668, 13.272], [2.219, 9.175, 18.725], [2.62, 4.864, 17.021], [4.859, 0.46, 15.807], [4.392, 8.184, 17.895], [5.844, 1.952, 15.742], [9.786, 4.447, 15.6], [9.119, 10.405, 16.659], [0.645, 7.415, 14.317], [4.337, 5.831, 16.537], [6.311, 4.949, 13.18], [9.779, 2.005, 15.302], [6.56, 6.505, 18.309], [9.729, 1.369, 18.701], [6.63, 9.26, 18.673], [1.727, 5.489, 15.626], [5.108, 2.766, 14.25], [6.246, 3.996, 18.918], [0.48, 4.948, 13.124]]}, "run_times": ["melt and quench of 2 cells with the learned potential PET-MAD, 64 runs (163 atoms): 2,901 to 10,385 s each on 4 vCPUs (AMD EPYC, Intel Xeon).", "r²SCAN relaxation, 127 runs (163 atoms): 127 to 1,508 s each on 16 vCPUs (AMD EPYC, Intel Xeon).", "HSE06 single point, 4 runs (163 atoms): 476 to 915 s each on 16 vCPUs (AMD EPYC, Intel Xeon)."]}